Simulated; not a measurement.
{"material": "amorphous SiO₂/largely crystalline HfO₂ with an oxide layer of 75% Al and 25% Po", "family": "dipole layers between amorphous silica and largely crystalline hafnia", "design": {"dopant": "Po", "codopant": "Al", "share": 75}, "added_cations_1e14_per_cm2": {"Al": 5.44, "Po": 1.81}, "method": "Learned potentials made this structure. NEP89 quenched the two films, and PET-MAD relaxed them, and then, with every mass set to 25 u, melted the middle of the stack at 5000 K, held it at 3200 K for 4.5 ps, cooled it to 1400 K in 9 ps and then to 100 K, and relaxed it. r²SCAN at 500 eV (PAW, Γ point, dipole correction) then relaxed it for up to 12 steps, towards 0.12 eV/Å. Atoms tagged 0 stayed where the potentials put them, and those tagged 2 moved as one body. The undoped stacks' and crystalline oxides' values were calculated beforehand in the DFT code, with the same PAW files. A threshold shift is the vacuum step of a blank, which is the same stack with a layer of HfO₂, less this stack's.", "check_against_measurements": "This method missed its check: for six elements, differences between mean shifts were 0.32 V off, where 0.25 was allowed and predicting no change gives 0.44. That supports a large change's direction, and not its size. The other quantities are unchecked. Measured with Al alone, in other stacks: +40 mV for each 10¹⁴/cm² (Suarez-Segovia et al., IEEE Electron Device Letters), and +0.12 V for 0.56 nm of its oxide (Zheng et al., IEEE Transactions on Electron Devices, 2022). No measured shift was compared for Po.", "limits": "There is no silicon channel, gate metal or fixed charge, and the layer was put at the interface by hand. The potentials have no explicit long-range electrostatics. PET-MAD's energies favour large dipoles more than r²SCAN's do, so it probably exaggerates differences between layers. The slab's free faces can set its gap. The melt's height is fixed by an assumed volume for each oxide, which the added thickness mostly repeats.", "note": "This is one small glass. Its step scatters from glass to glass by 0.6 to 1.2 V, depending on the layer, so only the mean of many is a prediction. A state's shares are as the DFT code divides it among the atoms, and another division would give other shares.", "zero_of_the_shifts": "The blank only adds HfO₂ to HfO₂, which should shift nothing, yet its vacuum step lies 0.26 ± 0.05 V from that of the stack with no layer, for an unknown cause. So the zero of these shifts is unsure by about that much, and those from the blank were mostly more negative than the measured ones.", "threshold_shift_of_all_cells_V": {"mean": -0.368, "standard_error": 0.079, "cells": 126, "mean_from_the_stack_with_no_layer": -0.106}, "r2SCAN": {"vacuum_step_hafnia_less_silica_eV": -1.411, "slab_gap_eV": 2.442, "highest_filled_state_shares": {"O": 0.95, "Si": 0.01, "Hf": 0.02, "Al": 0.02, "Po": 0.01}, "lowest_empty_state_shares": {"O": 0.45, "Si": 0.03, "Hf": 0.01, "Al": 0.0, "Po": 0.5}, "threshold_shift_V": -0.138, "largest_force_left_eV_per_angstrom": 0.519, "dopants": {"Al": {"effective_coordination_number": 4.34, "oxygen_bond_angstrom": 1.809, "share_of_its_oxygens_on_Si": 0.38, "share_of_its_oxygens_on_Hf": 0.67}, "Po": {"effective_coordination_number": 3.11, "oxygen_bond_angstrom": 2.043, "share_of_its_oxygens_on_Si": 0.67, "share_of_its_oxygens_on_Hf": 0.33}}, "Si_O_Si_bridges": 40, "oxygens_on_one_Si": 16, "O_O_bonds": 0}, "structure_from_the_learned_potentials": {"cell_angstrom": [10.5, 10.5, 29.0], "elements": "O O Si O O O O O O O Si O O O Si Si O O Si Si O O Si Si O O Si O Si Si O Si Si Si Si Si O Si Si O Si O Si O O O O O Si O O O O O O Si O O O O O O O Si O O Si O O O O O Hf O O Hf O O O O O Hf Hf Hf O Hf O O O O Hf O O O Hf O O Hf Hf O O O O O O O Hf O O O Hf Hf Hf O O O O O O O O Hf O O O Hf Hf Hf O Hf O Hf O O Hf O O O O Hf Hf Hf O O Al O Po Al Al O O O O Al O Al O O O O O Al O Po O", "tags": "010111010010110100001001011111000111000000000101000011110111110111111000211212212211112222212211112211211212211121122121221121121222211211221221111111111111111111111", "positions_angstrom": [[8.918, 8.432, 8.483], [1.673, 8.98, 12.201], [9.775, 1.052, 7.249], [7.518, 9.843, 10.243], [9.909, 8.881, 10.896], [5.673, 0.902, 11.394], [4.837, 8.443, 8.081], [4.13, 8.025, 12.289], [6.283, 1.078, 8.696], [0.777, 1.049, 6.662], [3.452, 4.019, 13.133], [5.702, 6.305, 5.652], [0.671, 0.602, 11.225], [8.714, 6.275, 13.34], [7.134, 6.383, 6.524], [0.246, 9.746, 11.982], [3.78, 4.45, 5.397], [2.109, 9.531, 5.537], [1.842, 8.138, 6.378], [5.511, 2.351, 8.051], [8.526, 0.458, 15.873], [2.535, 3.349, 7.351], [4.111, 5.93, 6.048], [8.669, 3.415, 10.512], [6.579, 3.515, 7.828], [9.919, 10.139, 13.274], [0.364, 1.615, 10.068], [8.274, 4.589, 11.523], [10.387, 7.54, 16.292], [8.559, 8.576, 10.083], [4.159, 5.885, 7.672], [8.142, 3.76, 7.55], [2.794, 3.078, 8.92], [0.714, 2.683, 15.945], [3.351, 5.716, 10.529], [2.919, 8.41, 11.316], [8.94, 2.442, 6.95], [2.239, 0.499, 6.235], [9.228, 8.556, 6.892], [8.087, 7.658, 6.123], [5.133, 6.892, 8.515], [8.111, 5.044, 6.525], [3.501, 2.99, 6.086], [4.367, 2.756, 9.12], [4.866, 2.257, 6.576], [10.204, 2.94, 10.747], [2.849, 6.98, 5.729], [4.759, 6.371, 9.986], [3.508, 9.333, 8.41], [3.264, 0.193, 7.516], [6.653, 6.576, 8.067], [2.259, 8.384, 7.947], [3.698, 5.191, 12.024], [2.351, 6.99, 10.655], [6.243, 6.033, 12.446], [5.249, 1.354, 12.912], [0.204, 7.961, 6.435], [2.626, 4.499, 9.735], [7.784, 2.071, 10.59], [7.996, 7.202, 10.786], [4.376, 2.744, 12.839], [1.867, 3.63, 13.086], [8.663, 4.085, 9.061], [6.814, 0.808, 10.251], [3.347, 9.413, 10.04], [5.046, 5.465, 16.618], [7.757, 6.09, 11.982], [1.797, 1.982, 9.446], [10.186, 3.653, 15.065], [9.102, 10.183, 6.64], [2.8, 1.732, 5.304], [9.939, 0.973, 8.869], [10.304, 8.041, 23.269], [4.983, 0.008, 19.915], [8.557, 2.691, 19.362], [6.803, 2.794, 23.272], [1.612, 5.162, 20.053], [1.556, 4.087, 23.644], [3.303, 1.318, 21.882], [6.901, 0.023, 18.189], [10.302, 9.293, 21.686], [3.303, 2.792, 23.27], [5.245, 1.428, 18.073], [10.285, 9.082, 19.6], [5.086, 7.985, 19.872], [4.871, 6.817, 13.735], [8.554, 1.648, 23.696], [3.303, 6.569, 21.884], [6.804, 6.568, 21.884], [8.552, 9.337, 23.644], [8.554, 5.456, 22.171], [8.62, 10.46, 20.016], [10.304, 6.571, 21.88], [1.552, 1.646, 23.694], [1.612, 1.11, 18.432], [0.72, 1.156, 15.406], [3.388, 7.45, 18.109], [10.294, 3.811, 19.554], [3.304, 8.042, 23.271], [5.053, 1.646, 23.695], [1.571, 10.441, 20.063], [0.108, 2.508, 17.512], [10.303, 1.32, 21.883], [2.19, 3.272, 15.963], [6.798, 7.537, 18.083], [5.054, 6.896, 23.696], [5.112, 6.414, 18.361], [6.802, 9.292, 21.687], [10.302, 4.043, 21.689], [3.909, 8.171, 15.052], [6.787, 9.069, 19.581], [8.604, 1.088, 18.053], [6.805, 8.041, 23.271], [1.528, 7.934, 19.735], [7.35, 4.646, 15.344], [5.049, 4.087, 23.644], [8.55, 4.088, 23.646], [5.676, 2.801, 19.444], [6.804, 1.319, 21.884], [2.969, 4.849, 17.927], [8.556, 6.896, 23.696], [5.053, 0.206, 22.171], [4.877, 3.008, 16.616], [1.409, 2.636, 19.806], [3.303, 4.043, 21.686], [3.309, 3.783, 19.613], [8.51, 6.403, 18.387], [1.552, 0.207, 22.168], [4.839, 5.232, 19.999], [5.053, 5.457, 22.171], [5.053, 9.336, 23.644], [8.552, 0.208, 22.171], [6.803, 4.041, 21.688], [6.442, 7.358, 14.693], [3.353, 9.023, 19.515], [1.551, 9.337, 23.642], [10.345, 10.487, 18.11], [8.519, 5.129, 20.108], [3.304, 9.291, 21.686], [10.304, 2.792, 23.272], [1.601, 6.408, 18.304], [1.552, 5.457, 22.171], [1.552, 6.896, 23.696], [7.107, 2.235, 16.97], [6.38, 4.061, 16.631], [10.252, 7.768, 17.949], [0.184, 4.782, 13.477], [3.661, 4.272, 16.263], [6.898, 1.097, 15.523], [1.182, 6.58, 16.269], [8.934, 6.768, 16.16], [3.041, 10.206, 17.85], [5.359, 0.272, 16.13], [9.986, 10.434, 14.986], [0.06, 8.889, 15.519], [7.753, 6.251, 14.9], [3.842, 4.894, 14.464], [10.267, 5.238, 18.208], [6.517, 1.511, 13.888], [6.995, 4.859, 18.208], [3.381, 2.108, 18.507], [7.111, 3.828, 19.751], [4.233, 0.2, 13.448], [3.573, 10.076, 15.296], [8.583, 7.887, 19.812]]}, "structure_after_r2SCAN": {"cell_angstrom": [10.5, 10.5, 29.0], "elements": "O O Si O O O O O O O Si O O O Si Si O O Si Si O O Si Si O O Si O Si Si O Si Si Si Si Si O Si Si O Si O Si O O O O O Si O O O O O O Si O O O O O O O Si O O Si O O O O O Hf O O Hf O O O O O Hf Hf Hf O Hf O O O O Hf O O O Hf O O Hf Hf O O O O O O O Hf O O O Hf Hf Hf O O O O O O O O Hf O O O Hf Hf Hf O Hf O Hf O O Hf O O O O Hf Hf Hf O O Al O Po Al Al O O O O Al O Al O O O O O Al O Po O", "tags": "010111010010110100001001011111000111000000000101000011110111110111111000211212212211112222212211112211211212211121122121221121121222211211221221111111111111111111111", "positions_angstrom": [[8.918, 8.432, 8.483], [1.705, 8.959, 12.215], [9.775, 1.052, 7.249], [7.572, 9.875, 10.262], [9.95, 8.796, 10.866], [5.612, 0.902, 11.289], [4.837, 8.443, 8.081], [4.17, 7.989, 12.215], [6.283, 1.078, 8.696], [0.777, 1.049, 6.662], [3.378, 4.007, 13.007], [5.702, 6.305, 5.652], [0.734, 0.539, 11.155], [8.77, 6.381, 13.286], [7.134, 6.383, 6.524], [0.281, 9.705, 11.909], [3.78, 4.45, 5.397], [2.109, 9.531, 5.537], [1.842, 8.138, 6.378], [5.511, 2.351, 8.051], [8.532, 0.325, 15.68], [2.535, 3.349, 7.351], [4.111, 5.93, 6.048], [8.709, 3.408, 10.506], [6.579, 3.515, 7.828], [9.902, 10.145, 13.153], [0.388, 1.59, 10.043], [8.431, 4.616, 11.528], [10.359, 7.43, 15.965], [8.569, 8.578, 10.069], [4.159, 5.885, 7.672], [8.142, 3.76, 7.55], [2.794, 3.078, 8.92], [0.686, 2.569, 15.798], [3.34, 5.723, 10.475], [2.93, 8.4, 11.285], [8.94, 2.442, 6.95], [2.239, 0.499, 6.235], [9.228, 8.556, 6.892], [8.087, 7.658, 6.123], [5.133, 6.892, 8.515], [8.111, 5.044, 6.525], [3.501, 2.99, 6.086], [4.367, 2.756, 9.12], [4.866, 2.257, 6.576], [10.224, 2.891, 10.737], [2.849, 6.98, 5.729], [4.763, 6.37, 9.979], [3.508, 9.333, 8.41], [3.264, 0.193, 7.516], [6.653, 6.576, 8.067], [2.259, 8.384, 7.947], [3.757, 5.166, 11.943], [2.342, 6.987, 10.636], [6.325, 5.913, 12.467], [5.156, 1.306, 12.796], [0.204, 7.961, 6.435], [2.601, 4.504, 9.714], [7.766, 2.103, 10.616], [7.949, 7.216, 10.751], [4.226, 2.671, 12.776], [1.757, 3.828, 12.989], [8.663, 4.085, 9.061], [6.831, 0.825, 10.231], [3.34, 9.418, 10.037], [5.079, 5.357, 16.356], [7.818, 6.084, 11.931], [1.82, 1.965, 9.438], [10.131, 3.464, 14.897], [9.102, 10.183, 6.64], [2.8, 1.732, 5.304], [9.939, 0.973, 8.869], [10.332, 7.887, 22.99], [4.986, -0.138, 19.605], [8.533, 2.54, 19.147], [6.832, 2.639, 22.992], [1.63, 5.0, 19.788], [1.585, 3.932, 23.364], [3.332, 1.164, 21.602], [6.921, -0.124, 17.946], [10.33, 9.138, 21.406], [3.332, 2.638, 22.99], [5.264, 1.268, 17.834], [10.349, 8.916, 19.328], [5.088, 7.847, 19.586], [4.857, 6.762, 13.647], [8.582, 1.493, 23.416], [3.332, 6.415, 21.604], [6.833, 6.414, 21.604], [8.58, 9.182, 23.364], [8.582, 5.302, 21.891], [8.654, 10.28, 19.738], [10.333, 6.416, 21.6], [1.581, 1.491, 23.414], [1.61, 0.953, 18.156], [0.782, 1.02, 15.338], [3.336, 7.288, 17.849], [10.304, 3.645, 19.288], [3.332, 7.888, 22.991], [5.082, 1.492, 23.416], [1.602, 10.274, 19.77], [0.051, 2.383, 17.341], [10.331, 1.165, 21.604], [2.112, 3.264, 15.782], [6.795, 7.355, 17.846], [5.082, 6.742, 23.416], [5.093, 6.271, 18.117], [6.831, 9.137, 21.408], [10.331, 3.889, 21.41], [3.764, 8.036, 14.925], [6.814, 8.898, 19.303], [8.616, 0.938, 17.849], [6.833, 7.887, 22.991], [1.56, 7.728, 19.594], [7.419, 4.639, 15.187], [5.078, 3.932, 23.365], [8.578, 3.934, 23.366], [5.604, 2.692, 19.213], [6.832, 1.165, 21.604], [3.029, 4.707, 17.715], [8.584, 6.741, 23.416], [5.082, 0.051, 21.891], [4.886, 2.893, 16.362], [1.444, 2.485, 19.532], [3.332, 3.888, 21.406], [3.398, 3.564, 19.36], [8.485, 6.197, 18.088], [1.581, 0.052, 21.889], [4.864, 5.093, 19.74], [5.082, 5.302, 21.892], [5.081, 9.182, 23.364], [8.58, 0.053, 21.891], [6.832, 3.887, 21.408], [6.386, 7.418, 14.603], [3.358, 8.878, 19.252], [1.58, 9.182, 23.362], [10.348, 10.317, 17.838], [8.549, 4.98, 19.819], [3.332, 9.136, 21.407], [10.332, 2.638, 22.992], [1.629, 6.224, 18.203], [1.581, 5.302, 21.892], [1.581, 6.742, 23.416], [7.104, 2.103, 16.754], [6.395, 3.938, 16.374], [10.606, 7.575, 17.586], [0.277, 4.989, 13.826], [3.675, 4.16, 16.066], [6.886, 0.94, 15.327], [0.888, 6.172, 15.501], [8.849, 6.815, 15.996], [2.985, 10.006, 17.556], [5.34, 0.124, 15.94], [10.023, 10.343, 14.851], [0.18, 8.778, 15.251], [7.662, 6.272, 14.728], [3.76, 4.859, 14.347], [10.307, 5.09, 17.917], [6.435, 1.474, 13.757], [6.979, 4.691, 17.98], [3.386, 1.918, 18.196], [7.096, 3.673, 19.522], [4.171, 0.114, 13.296], [3.525, 9.957, 15.106], [8.686, 7.724, 19.403]]}, "run_times": ["melt and quench of 2 cells with the learned potential PET-MAD, 64 runs (165 atoms): 3,810 to 7,407 s each on 4 vCPUs (AMD EPYC).", "r²SCAN relaxation, 127 runs (165 atoms): 298 to 1,766 s each on 16 vCPUs (AMD EPYC, Intel Xeon).", "HSE06 single point, 4 runs (165 atoms): 636 to 881 s each on 16 vCPUs (AMD EPYC, Intel Xeon)."]}